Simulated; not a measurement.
{"formula": "C19H13ClN2", "space_group": "P-1", "property": "refractive index and optical absorption", "method": {"name": "r²SCAN+rVV10 by independent particles, moved to HSE06's gap, without excitons, local fields, phonons or spin–orbit coupling", "program": "dft", "known_error": "In our tests on three crystals of molecules or rare-gas atoms the refractive index was 6 to 9% too high, partly because their relaxed cells are denser than the measured ones."}, "notes": ["Local fields, which are strong in a molecule or a molecular ion, would lower the index most along its bonds, and can halve the birefringence.", "The onsets rest on HSE06's gap, which is too narrow in such crystals, and leave out excitons, which lower a real edge and so take back much of that error, or reverse it. In our two tests, that gap lay 0.3 and 0.4 eV above the measured edge of absorption.", "Coordinates of k are in the reciprocal axes of the conventional cell.", "The remaining notes are on the crystal's structure and ground state.", "In a crystal of molecules, the gap in r²SCAN+rVV10 was typically 35 to 45% narrower than by G₀W₀ in our tests."], "structure": {"cell": {"a": 3.886, "b": 11.511, "c": 15.571, "alpha": 91, "beta": 95.22, "gamma": 96.51}, "sites": [["C", "2i", 0.0179, 0.3697, 0.3666], ["C", "2i", 0.0178, 0.6088, 0.7887], ["C", "2i", 0.0478, 0.8414, 0.2112], ["C", "2i", 0.0654, 0.8328, 0.5768], ["C", "2i", 0.0752, 0.7033, 0.5578], ["C", "2i", 0.0748, 0.8472, 0.0332], ["C", "2i", 0.0941, 0.6751, 0.7171], ["C", "2i", 0.1075, 0.2466, 0.9296], ["C", "2i", 0.1244, 0.2497, 0.841], ["C", "2i", 0.1671, 0.5014, 0.2225], ["C", "2i", 0.2, 0.481, 0.3766], ["C", "2i", 0.2357, 0.937, 0.1757], ["C", "2i", 0.243, 0.9383, 0.0861], ["C", "2i", 0.2747, 0.5471, 0.3052], ["C", "2i", 0.2768, 0.792, 0.7271], ["C", "2i", 0.4284, 0.0325, 0.2287], ["C", "2i", 0.4381, 0.9728, 0.6846], ["C", "2i", 0.4376, 0.0683, 0.6305], ["C", "2i", 0.4675, 0.8532, 0.797], ["H", "2i", 0.0304, 0.8377, 0.2801], ["H", "2i", 0.0871, 0.8485, 0.964], ["H", "2i", 0.0994, 0.6444, 0.8532], ["H", "2i", 0.0982, 0.3227, 0.5001], ["H", "2i", 0.1795, 0.8852, 0.5267], ["H", "2i", 0.2014, 0.1473, 0.4201], ["H", "2i", 0.2275, 0.5511, 0.1661], ["H", "2i", 0.2699, 0.323, 0.813], ["H", "2i", 0.3386, 0.6904, 0.5427], ["H", "2i", 0.2852, 0.5162, 0.4411], ["H", "2i", 0.3892, 1.011, 0.0577], ["H", "2i", 0.418, 0.6336, 0.3148], ["H", "2i", 0.4639, 0.1837, 0.1414], ["N", "2i", 0.2645, 0.8648, 0.6593], ["N", "2i", 0.4356, 0.1499, 0.5875], ["Cl", "2i", 0.319, 0.3619, 0.9945]], "relaxed_in": "r²SCAN+rVV10", "starting_structure": "a measured one from the Crystallography Open Database"}, "values": {"refractive_index_at_long_wavelengths": 1.92, "electronic_permittivity": 3.68, "refractive_index_at_589_nm": 2.02, "refractive_index_at_589_nm_by_polarisation": {"at 22° from a": 1.58, "nearly perpendicular to the ab plane": 2.09, "at 27° from b": 2.3}, "birefringence_at_long_wavelengths": 0.59, "birefringence_at_589_nm": 0.718, "abbe_number": 11, "onset_of_direct_absorption_at_1_per_μm_eV": 3.37, "onset_above_band_gap_eV": 0.0, "onset_of_direct_absorption_at_10_per_μm_eV": 3.51, "direct_absorption_at_589_nm_per_μm": 0, "efficiency_of_an_ideal_solar_cell_0.5_μm_thick_by_direct_absorption_percent": 1.8}, "ground_state": {"method": "r²SCAN+rVV10", "program": "dft", "energy_above_hull_meV_per_atom": 235, "magnetic_order": "none"}, "notes_on_the_results": {"notes": ["Every transition is moved up by 0.65 eV, which makes the least direct gap 3.37 eV, as in HSE06. That is also its band gap.", "The transition across r²SCAN+rVV10's least direct gap, at the zone-boundary point k = (0.5, 0, 0), is weak: its Kane energy 2|p|²/m is 0.77 eV, as a mean over polarisations. The first transition at that point whose mean Kane energy is 1 eV or more lies 0.67 eV higher.", "Some polarisation reaches 1 per μm at 3.37 eV, and at 4.11 eV all of them do, a spread of 0.74 eV. The first polarisation lies at 36° from c and the last at 14° from a, 77° apart. In between, the strongest absorption falls back to 0.02 per μm, at 3.94 eV.", "Up to 10 eV, the mean ε₂, smoothed by 0.1 eV, has 6 peaks, of which the lowest in energy and the most prominent are 2.4 at 3.7 eV, 9.3 at 4.2 eV, 2.0 at 4.9 eV and 3.6 at 6.0 eV.", "The remaining notes are on the crystal's structure and ground state.", "Its volume ends 7% smaller than in the measured structure from which it began. The calculation leaves out thermal and zero-point expansion."]}, "run_times": {"this_property": ["HSE06 single point with band energies (70 atoms, 12 k-points, bands at 4 k-points): 49 s on 32 vCPUs (Intel Xeon).", "r²SCAN+rVV10 single point with independent-particle optics (70 atoms, 28 k-points, 274 bands, k·p interpolation between the k-points): 54 s on 16 vCPUs (AMD EPYC).", "r²SCAN+rVV10 single point with independent-particle optics (70 atoms, 28 k-points, 1 k-point for the optics, 98 empty bands): 59 s on 16 vCPUs (Intel Xeon).", "Together these used 56 vCPU-minutes."]}}